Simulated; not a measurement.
{"series": "IrF3*, on the clean faces of conductors", "what_changes": "the face", "about": "These values are gathered from the members' own records, and the series may have further members that aren't given here. A pair of members is compared in the methods that have both. The methods disagree on it if two put it in opposite orders, each by more than any stated margin, and it's otherwise too close to tell if one is within that margin. Signs are counted likewise. A percentage is null where the mean size is within the margin. Agreement between methods doesn't show that they're right.", "quantities": [{"quantity": "the energy of IrF3(g) → IrF3*, in eV", "methods_and_checks": ["Plane-wave PAW DFT. rev-vdW-DF2 made the structures and vibrations, from starts that learned potentials proposed, and r²SCAN+rVV10, optB88-vdW and RPBE are single points on those structures. optB88-vdW is close kin to rev-vdW-DF2, so their agreement shows little, and RPBE has no dispersion, so it binds large fragments too weakly. A star marks what is adsorbed. Each fragment is alone in its cell on a clean face, where a film that grows is crowded and rough. Energies are electronic, with no zero-point energy unless they say so. Against 9 binding energies of H, O and small molecules on Ru, Rh and Ir, derived from measurements, the mean absolute error was 0.33 eV (29% of the mean size) in rev-vdW-DF2, 0.49 (43%) in r²SCAN+rVV10, 0.33 (29%) in optB88-vdW and 0.29 (25%) in RPBE. In rev-vdW-DF2, all of them were too strong. RPBE's error is mostly that of NH₃ and two alkanes, which it binds too weakly or not at all. In rev-vdW-DF2, 7 differences between them of over 0.2 eV (0.61 on average) were 25% off, and 100% had the right sign. So rev-vdW-DF2 missed our pass mark (0.2 eV and 25%, with differences under 50% off and 85% right in sign). Trends between faces are barely tested. No measured case had a halogen, a precursor or a large ligand, or was on Mo or a compound. In all 26 whole reactions that were checked against tabulated enthalpies (of metal halides, carbonyls and RuO₄), all four methods put the way from the gaseous precursor to the film too far uphill, by a mean 1.6 to 1.9 eV a molecule (47% to 57% of the mean size). Their spread doesn't show this error, and how it's shared among the steps is unknown."], "members": [{"member": "Ir(100)", "rev-vdW-DF2": -4.53, "r²SCAN+rVV10": -4.79, "optB88-vdW": -4.47, "RPBE": -3.32}, {"member": "Ir(111)", "rev-vdW-DF2": -4.26, "r²SCAN+rVV10": -4.58, "optB88-vdW": -4.23, "RPBE": -2.99}, {"member": "Ir(211)", "note": "In DFT 2 of its 5 starts didn't stay whole, and the lowest of those became IrF* + 2 F*, so this minimum may be a high and short-lived one, whose energy is no guide to how strongly the face binds it.", "rev-vdW-DF2": -4.56, "r²SCAN+rVV10": -4.89, "optB88-vdW": -4.5, "RPBE": -3.16}, {"member": "IrAl(110)", "rev-vdW-DF2": -5.39, "r²SCAN+rVV10": -5.52, "optB88-vdW": -5.43, "RPBE": -4.26}, {"member": "IrSi(011)", "note": "In DFT 2 of its 3 starts didn't stay whole, and the lowest of those became IrF* + 2 F*, so this minimum may be a high and short-lived one, whose energy is no guide to how strongly the face binds it.", "rev-vdW-DF2": -5.13, "r²SCAN+rVV10": -5.5, "optB88-vdW": -5.06, "RPBE": -4.13}], "agreement": {"margin": 0.05, "all methods but RPBE": {"on_each_member's_sign": {"agree": 5, "disagree": 0}, "on_each_pair's_order": {"agree": 8, "disagree": 0, "too_close_to_tell": 2}}, "all methods": {"on_each_member's_sign": {"agree": 5, "disagree": 0}, "on_each_pair's_order": {"agree": 8, "disagree": 1, "too_close_to_tell": 1}}, "r²SCAN+rVV10 against rev-vdW-DF2": {"on_each_member's_sign": {"agree": 5, "disagree": 0}, "on_each_pair's_order": {"agree": 8, "disagree": 0, "too_close_to_tell": 2}, "mean_difference": -0.282, "mean_absolute_difference_as_percent_of_the_mean_size": 5.9, "mean_absolute_difference_in_changes_between_members_as_percent_of_their_mean_size": 19.2}, "optB88-vdW against rev-vdW-DF2": {"on_each_member's_sign": {"agree": 5, "disagree": 0}, "on_each_pair's_order": {"agree": 9, "disagree": 0, "too_close_to_tell": 1}, "mean_difference": 0.036, "mean_absolute_difference_as_percent_of_the_mean_size": 1.1, "mean_absolute_difference_in_changes_between_members_as_percent_of_their_mean_size": 8.7}, "RPBE against rev-vdW-DF2": {"on_each_member's_sign": {"agree": 5, "disagree": 0}, "on_each_pair's_order": {"agree": 9, "disagree": 0, "too_close_to_tell": 1}, "mean_difference": 1.2, "mean_absolute_difference_as_percent_of_the_mean_size": 25.2, "mean_absolute_difference_in_changes_between_members_as_percent_of_their_mean_size": 32.9}}}]}